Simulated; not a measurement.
{"material": "amorphous SiO₂/largely crystalline HfO₂ with an oxide layer of Bi, at 10.9×10¹⁴ cations/cm²", "family": "thinner and thicker dipole layers between amorphous silica and largely crystalline hafnia", "design": {"dopant": "Bi", "codopant": null, "share": 50, "cations": 12}, "added_cations_1e14_per_cm2": {"Bi": 10.88}, "method": "Learned potentials made this structure. NEP89 quenched the two films, and PET-MAD relaxed them, and then, with every mass set to 25 u, melted the middle of the stack at 5000 K, held it at 3200 K for 4.5 ps, cooled it to 1400 K in 9 ps and then to 100 K, and relaxed it. r²SCAN at 500 eV (PAW, Γ point, dipole correction) then relaxed it for up to 12 steps, towards 0.12 eV/Å. Atoms tagged 0 stayed where the potentials put them, and those tagged 2 moved as one body. The undoped stacks' and crystalline oxides' values were calculated beforehand in the DFT code, with the same PAW files. A threshold shift is the vacuum step of a blank, which is the same stack with a layer of HfO₂, less this stack's. The blank's layer has as many cations as this one. What HSE06 adds to the blank is taken from a blank with eight. No cell was tested for whether bonds still join the silica to the hafnia.", "check_against_measurements": "At this dose the method failed its check. With La, Al and Y, mean shifts from the blank were 0.37 V off, where predicting no shift gives 0.29, though the three came out in the measured order. From the stack with no layer, which wasn't the check's zero, they were 0.20 V off. The measured values were interpolated or scaled from other doses, and the other elements and quantities are unchecked at this one. No measured shift was compared for Bi.", "limits": "There is no silicon channel, gate metal or fixed charge, and the layer was put at the interface by hand. The potentials have no explicit long-range electrostatics. PET-MAD's energies favour large dipoles more than r²SCAN's do, so it probably exaggerates differences between layers. The slab's free faces can set its gap. The melt's height is fixed by an assumed volume for each oxide, which the added thickness mostly repeats.", "note": "This is one small glass. Its step scatters from glass to glass by 0.6 to 1.2 V, depending on the layer, so only the mean of many is a prediction. A state's shares are as the DFT code divides it among the atoms, and another division would give other shares.", "zero_of_the_shifts": "The blank only adds HfO₂ to HfO₂, which should shift nothing, yet its vacuum step lies 0.41 ± 0.05 V from that of the stack with no layer, for an unknown cause. So the zero of these shifts is unsure by about that much, and those from the blank were mostly more negative than the measured ones.", "threshold_shift_of_all_cells_V": {"mean": -0.987, "standard_error": 0.062, "cells": 127, "mean_from_the_stack_with_no_layer": -0.577}, "r2SCAN": {"vacuum_step_hafnia_less_silica_eV": -0.854, "slab_gap_eV": 3.055, "highest_filled_state_shares": {"O": 0.85, "Si": 0.0, "Hf": 0.04, "Bi": 0.11}, "lowest_empty_state_shares": {"O": 0.43, "Si": 0.0, "Hf": 0.02, "Bi": 0.54}, "threshold_shift_V": -0.939, "largest_force_left_eV_per_angstrom": 0.132, "dopants": {"Bi": {"effective_coordination_number": 3.84, "oxygen_bond_angstrom": 2.196, "share_of_its_oxygens_on_Si": 0.27, "share_of_its_oxygens_on_Hf": 0.53}}, "Si_O_Si_bridges": 44, "oxygens_on_one_Si": 8, "O_O_bonds": 0}, "structure_from_the_learned_potentials": {"cell_angstrom": [10.5, 10.5, 31.0], "elements": "O O O O O O Si Si Si O O O Si O Si Si Si Si O O O O O Si O O O Si O O Si O O O Si O O O Si O O Si O O O O O Si Si O Si O O O O O Si O O Si O Si O Si Si Si O O Si O O O O Hf Hf O Hf Hf O O Hf O O O Hf O O O O O O O Hf O Hf O O O O O Hf Hf O O O Hf Hf Hf O Hf O Hf O O O Hf O Hf O O O O O Hf O O O O O Hf O O Hf O Hf O O O Hf O O Hf Hf O O Bi O Bi Bi O Bi O Bi O O O Bi O O Bi O Bi O Bi O O Bi O O Bi O O Bi O", "tags": "110011000000110100011000011101011011011011000001000010111000010101010111122221121222212121222121212221222112111121121212212111122212111111112212111111111111111111111111111111", "positions_angstrom": [[8.497, 7.466, 14.466], [2.94, 4.536, 9.886], [2.245, 6.961, 5.917], [9.739, 0.756, 5.13], [0.807, 10.481, 12.433], [7.164, 10.0, 10.162], [4.377, 3.445, 6.698], [8.325, 4.834, 6.478], [2.793, 5.748, 6.845], [3.972, 4.904, 6.066], [1.731, 2.239, 8.768], [9.006, 8.667, 5.458], [4.505, 1.324, 11.463], [4.149, 0.679, 12.906], [6.05, 4.673, 8.706], [7.838, 9.782, 11.648], [5.438, 9.182, 6.534], [8.047, 7.608, 6.255], [8.058, 1.578, 6.901], [3.225, 2.204, 11.031], [3.259, 6.989, 10.712], [2.16, 9.079, 7.667], [0.265, 2.458, 6.706], [9.608, 6.411, 8.489], [4.755, 3.789, 8.258], [6.836, 3.866, 9.825], [3.573, 7.258, 13.292], [0.402, 9.282, 11.442], [3.973, 8.956, 5.859], [7.838, 6.479, 12.063], [6.451, 1.424, 6.778], [10.132, 5.189, 12.486], [2.148, 5.382, 12.517], [10.213, 9.863, 7.337], [7.391, 7.377, 13.311], [0.959, 3.416, 11.086], [1.187, 9.284, 5.26], [5.368, 5.919, 9.487], [6.486, 3.708, 11.406], [9.506, 5.06, 7.591], [9.32, 5.864, 10.029], [0.946, 4.245, 12.494], [5.422, 9.258, 8.177], [1.712, 4.614, 7.317], [3.032, 2.526, 6.584], [6.487, 8.022, 6.128], [5.645, 2.652, 6.066], [3.732, 5.936, 9.597], [9.346, 2.083, 6.04], [3.34, 6.514, 8.157], [2.411, 8.58, 6.131], [6.914, 4.845, 7.325], [6.915, 8.78, 12.614], [8.411, 7.38, 7.864], [0.693, 9.452, 9.839], [7.976, 0.646, 12.473], [2.229, 3.086, 10.121], [0.404, 7.352, 8.26], [8.251, 6.157, 5.541], [1.647, 2.975, 7.339], [6.047, 0.08, 5.975], [2.477, 6.965, 12.121], [5.942, 1.275, 8.311], [8.848, 5.353, 11.527], [10.173, 9.781, 5.716], [5.854, 10.41, 9.246], [8.738, 3.546, 5.557], [4.698, 0.178, 10.346], [0.667, 8.96, 8.281], [5.845, 2.237, 11.605], [1.18, 7.921, 12.015], [8.028, 3.951, 11.91], [0.368, 9.494, 20.299], [2.089, 4.486, 24.338], [9.086, 4.48, 24.344], [0.337, 0.345, 24.046], [0.343, 7.07, 25.439], [7.381, 8.046, 21.658], [3.8, 9.477, 20.235], [7.34, 5.595, 24.059], [0.342, 8.054, 21.735], [7.34, 0.346, 24.053], [5.592, 5.926, 25.87], [0.322, 3.066, 23.855], [3.839, 1.817, 25.439], [0.376, 4.19, 20.254], [2.087, 0.677, 25.856], [7.538, 6.711, 20.054], [5.586, 3.114, 25.823], [2.059, 1.675, 21.891], [2.098, 8.37, 25.802], [3.856, 8.319, 23.85], [0.334, 1.818, 25.438], [5.437, 4.76, 12.076], [3.847, 7.072, 25.438], [5.5, 0.322, 18.308], [9.093, 8.367, 25.816], [7.537, 4.037, 20.158], [2.093, 5.93, 25.862], [2.081, 3.116, 25.805], [5.593, 9.731, 24.334], [0.357, 2.849, 21.727], [9.089, 0.672, 25.864], [3.842, 0.346, 24.044], [5.597, 8.368, 25.814], [5.572, 0.274, 20.455], [2.003, 5.454, 20.469], [5.592, 4.481, 24.347], [5.551, 6.98, 21.776], [3.807, 2.864, 21.721], [2.052, 4.21, 22.226], [7.343, 2.791, 21.76], [5.584, 0.671, 25.862], [6.829, 4.501, 16.453], [5.655, 9.471, 22.118], [7.336, 1.818, 25.446], [5.54, 1.706, 21.942], [9.088, 9.731, 24.337], [0.311, 1.502, 19.952], [9.096, 5.924, 25.868], [3.847, 3.067, 23.858], [0.305, 6.708, 20.191], [3.844, 5.594, 24.054], [2.082, 0.215, 20.463], [3.626, 4.181, 20.222], [5.624, 4.205, 22.12], [8.291, 10.255, 15.371], [9.08, 3.115, 25.822], [7.335, 3.064, 23.861], [2.091, 9.736, 24.331], [9.096, 4.232, 22.187], [0.339, 5.592, 24.053], [3.814, 8.119, 21.721], [9.094, 0.405, 18.354], [9.138, 0.27, 20.528], [9.032, 9.469, 22.151], [2.127, 6.92, 21.94], [3.63, 0.731, 15.673], [9.153, 5.492, 20.488], [9.312, 8.273, 17.139], [0.337, 8.317, 23.853], [7.345, 7.072, 25.445], [0.376, 1.311, 17.653], [7.346, 8.316, 23.856], [1.963, 5.7, 18.23], [0.428, 4.666, 17.006], [1.507, 2.954, 17.519], [3.125, 7.469, 17.987], [4.491, 5.421, 13.816], [2.156, 0.387, 18.295], [1.805, 1.159, 14.058], [6.173, 6.688, 14.235], [9.93, 8.893, 15.281], [9.09, 6.942, 22.022], [9.162, 1.694, 21.975], [7.418, 9.392, 20.039], [5.611, 5.45, 20.263], [2.112, 9.462, 22.195], [0.542, 0.543, 15.76], [7.631, 9.564, 17.762], [9.516, 2.699, 16.788], [3.857, 1.614, 17.754], [3.846, 1.49, 20.109], [5.261, 0.005, 14.593], [3.623, 6.874, 19.918], [6.355, 1.757, 14.835], [6.873, 6.522, 16.483], [4.842, 6.651, 17.115], [9.176, 4.929, 18.295], [7.809, 3.262, 17.935], [1.1, 3.281, 13.768], [9.281, 9.023, 11.52], [8.367, 1.614, 14.316], [7.352, 1.376, 20.26]]}, "structure_after_r2SCAN": {"cell_angstrom": [10.5, 10.5, 31.0], "elements": "O O O O O O Si Si Si O O O Si O Si Si Si Si O O O O O Si O O O Si O O Si O O O Si O O O Si O O Si O O O O O Si Si O Si O O O O O Si O O Si O Si O Si Si Si O O Si O O O O Hf Hf O Hf Hf O O Hf O O O Hf O O O O O O O Hf O Hf O O O O O Hf Hf O O O Hf Hf Hf O Hf O Hf O O O Hf O Hf O O O O O Hf O O O O O Hf O O Hf O Hf O O O Hf O O Hf Hf O O Bi O Bi Bi O Bi O Bi O O O Bi O O Bi O Bi O Bi O O Bi O O Bi O O Bi O", "tags": "110011000000110100011000011101011011011011000001000010111000010101010111122221121222212121222121212221222112111121121212212111122212111111112212111111111111111111111111111111", "positions_angstrom": [[8.628, 7.656, 14.247], [2.976, 4.552, 9.892], [2.245, 6.961, 5.917], [9.739, 0.756, 5.13], [0.725, 10.519, 12.384], [7.284, 9.971, 9.923], [4.377, 3.445, 6.698], [8.325, 4.834, 6.478], [2.793, 5.748, 6.845], [3.972, 4.904, 6.066], [1.731, 2.239, 8.768], [9.006, 8.667, 5.458], [4.58, 1.339, 11.409], [4.303, 0.632, 12.824], [6.05, 4.673, 8.706], [7.971, 9.909, 11.398], [5.438, 9.182, 6.534], [8.047, 7.608, 6.255], [8.058, 1.578, 6.901], [3.233, 2.165, 11.0], [3.343, 7.038, 10.732], [2.16, 9.079, 7.667], [0.265, 2.458, 6.706], [9.608, 6.411, 8.489], [4.755, 3.789, 8.258], [6.85, 3.934, 9.855], [3.512, 7.384, 13.389], [0.442, 9.312, 11.373], [3.973, 8.956, 5.859], [7.821, 6.637, 11.912], [6.451, 1.424, 6.778], [10.12, 5.334, 12.441], [2.159, 5.491, 12.454], [10.213, 9.863, 7.337], [7.466, 7.645, 13.106], [0.994, 3.47, 11.083], [1.187, 9.284, 5.26], [5.38, 5.938, 9.461], [6.458, 3.819, 11.444], [9.506, 5.06, 7.591], [9.34, 5.869, 10.003], [0.952, 4.42, 12.42], [5.422, 9.258, 8.177], [1.712, 4.614, 7.317], [3.032, 2.526, 6.584], [6.487, 8.022, 6.128], [5.645, 2.652, 6.066], [3.755, 5.97, 9.611], [9.346, 2.083, 6.04], [3.34, 6.514, 8.157], [2.411, 8.58, 6.131], [6.914, 4.845, 7.325], [7.027, 9.068, 12.456], [8.411, 7.38, 7.864], [0.756, 9.52, 9.792], [8.206, 0.888, 11.927], [2.258, 3.106, 10.11], [0.404, 7.352, 8.26], [8.251, 6.157, 5.541], [1.647, 2.975, 7.339], [6.047, 0.08, 5.975], [2.548, 7.055, 12.142], [5.942, 1.275, 8.311], [8.821, 5.457, 11.5], [10.173, 9.781, 5.716], [5.897, 10.405, 9.201], [8.738, 3.546, 5.557], [4.789, 0.17, 10.331], [0.667, 8.96, 8.281], [5.849, 2.322, 11.554], [1.237, 7.992, 11.963], [8.02, 4.064, 11.939], [0.379, 10.157, 19.444], [2.086, 5.154, 23.448], [9.083, 5.148, 23.454], [0.334, 1.012, 23.156], [0.34, 7.737, 24.549], [7.356, 8.683, 20.785], [3.833, 10.134, 19.376], [7.337, 6.263, 23.169], [0.332, 8.692, 20.846], [7.337, 1.014, 23.163], [5.589, 6.594, 24.98], [0.319, 3.734, 22.965], [3.836, 2.484, 24.549], [0.336, 4.833, 19.305], [2.084, 1.344, 24.966], [7.518, 7.378, 19.074], [5.583, 3.782, 24.933], [2.044, 2.348, 21.059], [2.094, 9.037, 24.912], [3.853, 8.986, 22.96], [0.331, 2.486, 24.548], [5.453, 4.834, 12.177], [3.844, 7.739, 24.548], [5.492, 1.167, 17.446], [9.09, 9.035, 24.926], [7.535, 4.659, 19.229], [2.09, 6.598, 24.972], [2.078, 3.784, 24.915], [5.59, 10.399, 23.444], [0.343, 3.529, 20.847], [9.086, 1.339, 24.974], [3.839, 1.014, 23.154], [5.594, 9.036, 24.924], [5.587, 0.935, 19.593], [1.969, 6.111, 19.546], [5.589, 5.148, 23.457], [5.546, 7.617, 20.867], [3.806, 3.536, 20.877], [2.024, 4.888, 21.314], [7.349, 3.458, 20.887], [5.581, 1.339, 24.972], [6.78, 4.952, 15.723], [5.666, 10.118, 21.244], [7.334, 2.485, 24.556], [5.564, 2.367, 21.083], [9.085, 10.398, 23.447], [0.301, 2.151, 19.138], [9.092, 6.592, 24.978], [3.844, 3.735, 22.968], [0.29, 7.359, 19.287], [3.841, 6.261, 23.164], [2.107, 0.864, 19.665], [3.603, 4.804, 19.317], [5.612, 4.87, 21.226], [8.565, 10.497, 14.728], [9.077, 3.782, 24.932], [7.332, 3.732, 22.971], [2.088, 10.403, 23.44], [9.085, 4.905, 21.273], [0.336, 6.26, 23.163], [3.81, 8.757, 20.839], [9.092, 1.028, 17.545], [9.134, 0.919, 19.718], [9.03, 10.102, 21.284], [2.112, 7.567, 21.038], [3.705, 1.696, 15.152], [9.134, 6.149, 19.548], [9.43, 8.796, 16.743], [0.334, 8.985, 22.963], [7.342, 7.739, 24.555], [0.43, 1.9, 16.978], [7.343, 8.984, 22.966], [1.951, 6.303, 17.305], [0.403, 5.161, 16.07], [1.549, 3.569, 16.771], [3.22, 7.958, 17.006], [4.711, 5.676, 14.048], [2.248, 1.134, 17.565], [1.965, 1.47, 13.62], [6.235, 7.116, 14.034], [10.186, 9.16, 14.838], [9.058, 7.578, 21.092], [9.16, 2.357, 21.137], [7.411, 10.051, 19.212], [5.561, 6.082, 19.344], [2.123, 10.094, 21.322], [0.675, 0.848, 15.234], [7.752, 10.062, 16.975], [9.601, 3.265, 16.043], [3.817, 2.596, 17.144], [3.854, 2.14, 19.352], [5.379, 0.536, 14.668], [3.6, 7.517, 19.023], [6.705, 2.114, 14.474], [7.218, 6.907, 16.203], [4.879, 6.904, 16.388], [9.034, 5.586, 17.29], [7.77, 3.639, 17.125], [1.039, 3.497, 13.729], [9.335, 9.009, 11.387], [8.669, 1.881, 13.711], [7.374, 2.035, 19.406]]}, "run_times": ["melt and quench of 2 cells with the learned potential PET-MAD, 64 runs (174 atoms): 2,103 to 5,799 s each on 4 vCPUs (AMD EPYC, Intel Xeon).", "r²SCAN relaxation, 127 runs (174 atoms): 125 to 728 s each on 16 vCPUs (AMD EPYC, Intel Xeon).", "HSE06 single point, 4 runs (174 atoms): 515 to 901 s each on 16 vCPUs (AMD EPYC)."]}